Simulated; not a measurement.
{"property": "capture of carriers at a defect's level", "host": "monoclinic ZrO₂", "formula": "ZrO2", "space_group": "P2_1/c", "defect": "Au on a site of Zr", "symbol": "Au_Zr", "level": "(-4/-5)", "series": ["Capture at the levels of Au_Zr in monoclinic ZrO₂", "Capture at the (-4/-5) level of Au_Zr in monoclinic ZrO₂, alone and with a neighbouring defect", "Capture at the (-4/-5) level of defects on a site of Zr in monoclinic ZrO₂", "Capture at the (-4/-5) level of Au on a cation's site, in several hosts"], "method": "Every value is calculated by DFT, and not measured, in our plane-wave PAW DFT code. Each is under its method's name: the screened hybrid HSE06; DD-r²SCAN, which is r²SCAN with a share of 1/ε∞ = 0.206 of unscreened exact exchange; the middle-range hybrid HISS; or plain r²SCAN, whose gap is too narrow. The cell has 144 sites, on r²SCAN's lattice, with one mean-value k-point and smooth cutoffs centred on 510 eV (HSE06 and HISS) and 540 eV (DD-r²SCAN and r²SCAN). Each charge's start came from a search of many sites, shapes and spins in r²SCAN and HSE06. HSE06 relaxed those starts. To find two states that a downhill path joins, one charge's structure is then given the other charge and relaxed. Each method relaxed both states at those spins, and followed each along the line through the minima, with closed shells kept unpolarised. Lower electronic states were searched for at both minima's structures, and not at the other points. The points take a looser SCF tolerance than the default, which moved a test's energy by under 0.2 meV. Where the carrier leaves its orbital on the defect, the difference of the two curves is extended as a straight line. Levels have Kumagai and Oba's correction (Phys. Rev. B 89, 195205), and count from that method's own band edges. The ions beyond the cell are added, as a second vibration that a point charge displaces, to the relaxation energies, Huang–Rhys factors, light, barriers and cross-sections. Cross-sections follow Alkauskas, Yan and Van de Walle (Phys. Rev. B 90, 075202), on each method's anharmonic curves. All take HSE06's electron–phonon coupling with the bands within 26 meV of the edge, uncorrected for the cell's charge, and a point charge's Sommerfeld factor at HSE06's harmonic mean mass. That analysis is by our own code. There is no spin–orbit coupling, dispersion term, vibrational entropy or narrowing of the gap by vibrations.", "lab_check": {"result": "This kind missed most of the marks that were set before it was compared with measurements. Only its levels passed. The figures are HSE06's, mostly for Si, Ge and GaN, and no gate oxide or silicon nitride was checked.", "levels": "Passed in HSE06 and DD-r²SCAN, and missed in the other two. 55 of 57 were found, and missed by 0.13 eV on average (10% of the gap), and by up to 0.67. DD-r²SCAN's missed by 0.13, HISS's by 0.18 and r²SCAN's by 0.28. Differences within a host missed by 0.14 eV, which is 90% of their mean size, though those over 0.2 eV had the right sign in 93% of pairs. The only three in oxides (Ga₂O₃ and ZnO) were all about 0.4 eV too shallow (34 to 71% of their depth). HSE06's gaps of GaN and AlN are 8% too narrow, and the other hybrids' 5 to 16% too wide. Oxides' gaps may be further off.", "relaxation_energies": "Missed. 20 were too large by 0.17 eV on average (53% of the measured mean), as an offset and not a factor, and the other hybrids' were larger still. In GaN about 0.07 eV of that comes from how the measured ones are defined. Changes within a host were good to 28%, and those over 0.1 eV had the right sign in 96% of pairs. Ten phonon energies were 37% too low, largely as they leave out the ions beyond the cell.", "light": "Missed. All 16 energies were too low, by 0.45 eV on average (17%; DD-r²SCAN's missed by 12% and HISS's by 11%) and by up to 1.3 in ZnO, though changes over 0.2 eV within a host all had the right sign. Ten widths in GaN were within 11% on average, but their order was unreliable.", "cross_sections": "Missed badly. 30 of 44 got a value. The 16 that release under three times their relaxation energy were off by a median factor of 10, and by up to 10⁵. The other 14 were off by a median factor of about 6,000, and by up to 10¹⁰ or more, nearly all too low, as were all 7 at attractive centres.", "barriers": "Missed. The cross-sections' own had a value for only 11, which missed by 0.02 eV on average, or as much as their size. Of the 16 classical barriers on the curves, 8 were under 0.1 eV, and the rest were 0.12 to 2.3 eV. So a high barrier or a small cross-section here doesn't show that the real capture is slow."}, "known_error": "A random sample, of 69 levels of 25 defects, was repeated in HSE06 in a cell about twice as large, at one k-point. In gaps over 2 eV the levels moved by 0.3% of the gap on average, the relaxation energies by 1.5% of their mean and the barriers by 5% of theirs. In narrower gaps those were 1.3%, 7% and 27%, the last mostly in a few cases. Cross-sections typically moved under twofold, but at worst by over 10⁵ (in Ge). By the later, fuller set of those repeats, about one in nine distances between the minima, and one in seven Huang–Rhys factors, moved by 10% or more. Searching 26 crossings in all coordinates changed their barriers by about 20% of their mean, and lowered 5 by over 0.1 eV. In a small cell, VASP's HSE06 repeated 172 sums of the two relaxation energies to 0.3% of their mean in the wider gaps, and to 0.5% in the narrower. In one more it ended in another electronic state, and was 55% higher. A barrier that rests on an extended curve is rough. Searching 47 defects again, with three times the random moves, found a state that was over 0.1 eV lower at 5 of their 154 stable charges (3%), all in oxides.", "definitions": "Q is the mass-weighted distance along the straight line from the higher charge's minimum (x = 0) to the lower's (x = 1). A charge's relaxation energy is its energy at the other's structure above its own minimum. Its phonon energy is from the cell's curvature along Q about that minimum, and its Huang–Rhys factor counts the phonons in its relaxation. A barrier on the curves is the least classical energy at which the two states meet, with the carrier at its band's edge. Tunnelling or a crossing off the line can make a real activation energy far lower, and a repulsive centre's field adds to it. Marcus's is (released − λ)²/4λ, for the mean relaxation energy λ, where the two are within twofold. A capture is inverted if it releases more than the final charge's relaxation energy. Light's energies are vertical ones, between the level and that band's edge. They're given where they lie in the gap and both charges keep the carrier on the defect, and don't show that it glows. A width is at half height, for a Gaussian. It takes one vibration along the line for all those in the cell, and so is narrower than they would give wherever soft and stiff ones both take part. A cross-section is for direct capture by many phonons alone, into one final structure, and is the coefficient over √(3kT/m), with the density-of-states mass. It leaves out capture through excited or hydrogen-like states, other vibrations, Auger capture and light, so a real one can be far larger. The carrier is taken to be in its band, though many oxides trap holes by themselves. A host's atom between the sites, with an empty site beside it, has sometimes just swung aside by about 1 Å, with its bonds whole. A small v is a vacancy.", "notes_with_values_in_HSE06_unless_they_name_another_method": ["In this host HSE06 traps a hole with no defect, about 0.18 eV from its band's edge. So a defect binds one only by as much as its level is deeper than that.", "Some of these results are doubtful; see the notes after them."], "band_gap_eV": {"HSE06": 5.29, "DD-r²SCAN": 6.01, "HISS": 6.14, "r²SCAN": 4.15}, "level_above_valence_band_eV": {"HSE06": 4.04, "DD-r²SCAN": 4.42, "HISS": 4.76, "r²SCAN": 3.19}, "distance_between_the_minima_u½Å": {"HSE06": 4.87, "DD-r²SCAN": 4.82, "HISS": 5.1, "r²SCAN": 4.77}, "longest_move_of_an_atom_Å": {"HSE06": 0.43, "DD-r²SCAN": 0.38, "HISS": 0.38, "r²SCAN": 0.38}, "part_of_each_relaxation_energy_from_ions_beyond_the_cell_eV": 0.27, "states": [{"charge": -4, "net_spin_μB": 1, "structure_in_HSE06": "One O lies between the sites, with 3 Zr at 2.05 to 2.50 Å, 1 Au at 2.35 Å and 3 O at 2.37 to 2.63 Å. One Au lies between the sites, with 3 O at 2.14 to 2.68 Å and 2 Zr at 2.78 to 2.85 Å. A 3-fold site of O is empty, 1.27 Å from the O and 1.16 Å from the Au. A 7-fold site of Zr is empty, 2.78 Å from the O and 1.49 Å from the Au. The two empty sites are 2.07 Å apart. Those two atoms are 2.35 Å apart.", "relaxation_energy_eV": {"HSE06": 1.16, "DD-r²SCAN": 1.18, "HISS": 1.25, "r²SCAN": 1.07}, "phonon_energy_meV": {"HSE06": 18, "DD-r²SCAN": 18, "HISS": 18, "r²SCAN": 17}, "Huang_Rhys_factor": {"HSE06": 53.0, "DD-r²SCAN": 53.0, "HISS": 59.0, "r²SCAN": 50.0}}, {"charge": -5, "net_spin_μB": 0, "structure_in_HSE06": "One O lies between the sites, with 3 Zr at 2.10 to 2.14 Å and 4 O at 2.35 to 2.66 Å. One Au lies between the sites, with 4 O at 2.23 to 2.84 Å and 2 Zr at 2.68 to 2.81 Å. A 3-fold site of O is empty, 1.65 Å from the O and 1.19 Å from the Au. A 7-fold site of Zr is empty, 3.15 Å from the O and 1.72 Å from the Au. The two empty sites are 2.07 Å apart. Those two atoms are 2.83 Å apart.", "relaxation_energy_eV": {"HSE06": 1.49, "DD-r²SCAN": 1.47, "HISS": 1.55, "r²SCAN": 1.33}, "phonon_energy_meV": {"HSE06": 24, "DD-r²SCAN": 22, "HISS": 22, "r²SCAN": 22}, "Huang_Rhys_factor": {"HSE06": 55.0, "DD-r²SCAN": 57.0, "HISS": 61.0, "r²SCAN": 52.0}}], "electron_capture": {"reaction": "Au_Zr(-4) + e⁻ → Au_Zr(-5)", "centre": "repulsive", "energy_released_eV": {"HSE06": 1.25, "DD-r²SCAN": 1.59, "HISS": 1.38, "r²SCAN": 0.96}, "barrier_rests_on_an_extended_curve_in": "DD-r²SCAN", "barrier_on_the_curves_eV": {"HSE06": 0.01, "DD-r²SCAN": 0.0, "HISS": 0.0, "r²SCAN": 0.03}, "Marcus's_barrier_eV": {"HSE06": 0.0, "DD-r²SCAN": 0.01, "HISS": 0.0, "r²SCAN": 0.01}, "emitted_light_eV": {"DD-r²SCAN": 0.13}, "absorbed_light_that_frees_the_carrier_eV": {"HSE06": 2.41, "DD-r²SCAN": 2.77, "HISS": 2.62, "r²SCAN": 2.03}, "doubts_on_the_cross_section": "The coupling along the line is very weak, as it is where symmetry forbids it, so other vibrations, or a band just past the edge, may carry the capture. A point charge overstates the repulsion of so heavy or weakly screened a carrier.", "direct_multiphonon_cross_section_at_300_K_cm²": {"HSE06": 1.3e-22, "DD-r²SCAN": 1.9e-22, "HISS": 1.7e-22, "r²SCAN": 6.6e-23}, "its_range_among_the_hybrids_in_decades": 0.2, "in_HSE06": {"coupling_eV_per_u½Å": 0.0025, "coupling_taken_at": "Au_Zr(-5)", "Sommerfeld_factor_at_300_K": 4.2e-07, "coefficient_at_300_K_cm³_per_s": 8.5e-16, "cross_section_cm²": {"150 K": 1.7e-24, "450 K": 9.1e-22}, "its_activation_energy_near_300_K_eV": 0.14}}, "hole_capture": {"reaction": "Au_Zr(-5) + h⁺ → Au_Zr(-4)", "centre": "attractive", "energy_released_eV": {"HSE06": 4.04, "DD-r²SCAN": 4.42, "HISS": 4.76, "r²SCAN": 3.19}, "barrier_on_the_curves_eV": {"HSE06": "over 2.5", "DD-r²SCAN": "over 2.5", "HISS": "over 2.5"}, "Marcus's_barrier_eV": {"HSE06": 1.39, "DD-r²SCAN": 1.81, "HISS": 2.02, "r²SCAN": 0.82}, "emitted_light_eV": {"HSE06": 2.88, "DD-r²SCAN": 3.24, "HISS": 3.51, "r²SCAN": 2.12}, "its_width_at_0_K_eV": {"HSE06": 0.45, "DD-r²SCAN": 0.45, "HISS": 0.46, "r²SCAN": 0.43}, "absorbed_light_that_frees_the_carrier_eV": {"DD-r²SCAN": 5.88}, "doubts_on_the_cross_section": "In HSE06 the capture releases over three times its relaxation energy, where one vibration gives far too little, and other routes usually take over. An attractive centre often captures much faster through its hydrogen-like states.", "direct_multiphonon_cross_section_at_300_K_cm²": {"HSE06": "under 1e-24", "DD-r²SCAN": "under 1e-24", "HISS": "under 1e-24", "r²SCAN": "under 1e-24"}, "in_HSE06": {"coupling_eV_per_u½Å": 0.019, "coupling_taken_at": "Au_Zr(-4)", "Sommerfeld_factor_at_300_K": 65.0}}, "agreement_between_methods": {"the_level_lies": {"in the gap's upper half": "HSE06, DD-r²SCAN, HISS and r²SCAN"}, "the_lower_barrier_on_the_curves_is": {"the electron's": "HSE06, DD-r²SCAN, HISS and r²SCAN"}, "the_electron's_capture_is": {"not inverted": "HSE06, HISS and r²SCAN", "inverted": "DD-r²SCAN"}, "the_hole's_capture_is": {"inverted": "HSE06, DD-r²SCAN, HISS and r²SCAN"}, "range_of_λ_among_the_hybrids_as_percent_of_its_mean": 6}, "atoms_in_HSE06": {"orbital_that_takes_the_carrier": "By Löwdin's projections at x = 0.5 and one k-point, which can make like atoms differ, it has 29% on Au1 (mostly s), 17% on Zr1 (mostly d), 12% on O1 (mostly p), 8% on O2 (mostly p), 6% on Zr2 (mostly d) and 6% on Zr4 (mostly d), and 2% on the half of the atoms that is furthest from the defect.", "bonds_and_near_distances_that_change_most_Å_from_-4_to_-5": ["O1–Au1 2.347 → 2.830", "Zr3–O1 2.504 → 2.133", "Zr5–O5 3.242 → 2.945", "Zr3–O13 2.263 → 2.496", "O12–Zr3 2.409 → 2.569", "Zr1–Au1 2.776 → 2.681"], "columns": "atom | place at x = 0, in Å from the defect's middle | move to x = 1, in Å | moments at x = 0 and 1, in μB | Bader charges likewise", "nearest_atoms": ["Au1 | -0.21 -0.55 0.71 | -0.23 -0.06 0.05 | 0.29 0.00 | 0.03 -0.41", "O1 | -0.36 1.22 -0.82 | -0.10 0.24 -0.35 | 0.18 0.00 | -1.23 -1.32", "Zr1 | -1.69 1.79 0.62 | 0.05 -0.01 -0.04 | 0.14 0.00 | 2.58 2.56", "Zr2 | -1.19 -0.37 -1.96 | 0.03 0.01 0.02 | 0.04 0.00 | 2.65 2.61", "O2 | 0.04 -2.67 0.91 | 0.07 -0.10 -0.01 | 0.08 0.00 | -1.22 -1.24", "O3 | 0.33 -1.61 -1.81 | 0.01 -0.02 0.08 | 0.00 0.00 | -1.26 -1.26", "O4 | 1.88 0.75 1.75 | 0.02 0.01 0.02 | 0.00 0.00 | -1.34 -1.34", "O5 | 0.04 0.79 -3.12 | 0.09 -0.23 -0.14 | 0.01 0.00 | -1.31 -1.32", "O6 | 2.92 -2.11 -0.93 | 0.02 0.00 0.01 | 0.00 0.00 | -1.35 -1.35", "O7 | 2.41 -2.05 2.01 | 0.02 0.01 0.01 | 0.00 0.00 | -1.35 -1.35", "O8 | 2.44 0.82 -1.11 | -0.02 0.01 0.01 | 0.00 0.00 | -1.32 -1.33", "Zr3 | 1.43 2.08 -2.35 | -0.16 -0.08 0.04 | 0.01 0.00 | 2.72 2.70", "O9 | -2.92 0.65 -1.00 | -0.02 0.01 -0.01 | 0.01 0.00 | -1.41 -1.41", "O10 | -0.07 3.00 1.06 | 0.07 -0.08 -0.06 | 0.00 0.00 | -1.34 -1.34", "O11 | -1.07 1.26 2.67 | -0.03 0.07 0.06 | 0.05 0.00 | -1.34 -1.34", "Zr4 | -2.15 -0.40 3.21 | 0.02 0.02 -0.02 | 0.06 0.00 | 2.67 2.65", "O12 | 2.70 3.29 -0.70 | 0.04 0.02 0.03 | 0.00 0.00 | -1.39 -1.39", "O13 | 3.09 3.25 -3.36 | 0.03 0.03 -0.03 | 0.00 0.00 | -1.40 -1.40", "Zr5 | 2.00 -0.88 -5.08 | -0.02 0.03 0.02 | 0.00 0.00 | 2.71 2.72"]}, "curves_in_HSE06": {"columns": "x | Q in u½Å | the cell's energy in eV above its own minimum, of Au_Zr(-4) | of Au_Zr(-5). Brackets mark a point that the curve leaves out, as one charge's electrons are changing their state there or before it, and a dash one that wasn't obtained.", "points": ["-1.40 | -6.82 | 2.733 | –", "-1.19 | -5.82 | 1.616 | –", "-0.83 | -4.06 | 0.622 | (2.588)", "-0.40 | -1.93 | 0.138 | (1.980)", "0.00 | 0.00 | 0.000 | 1.223", "0.25 | 1.22 | 0.056 | 0.744", "0.50 | 2.43 | 0.222 | 0.352", "0.75 | 3.65 | 0.498 | 0.093", "1.00 | 4.87 | 0.891 | 0.000", "1.31 | 6.38 | 1.569 | 0.161", "1.59 | 7.75 | 2.413 | 0.619", "1.87 | 9.13 | 3.528 | 1.416", "2.16 | 10.53 | 4.993 | 2.611"]}, "host_crystal": {"primitive_cell_Å": ["5.1534 0.0000 -0.0098", "0.0000 5.2249 0.0000", "-0.8617 0.0000 5.2606"], "supercell_matrix": [[-1, -2, -1], [1, -2, 1], [-2, 1, 1]], "nearest_image_Å": 12.5, "means_over_directions_in_r²SCAN": {"optical_permittivity": 4.86, "static_permittivity": 20.1, "mean_longitudinal_optical_phonon_meV": 87}, "masses_of_one_band_and_valley_in_HSE06": {"electron": {"density_of_states": 3.1, "harmonic_mean": 1.4}, "hole": {"density_of_states": 3.3, "harmonic_mean": 2.6}}}, "notes_on_the_results": {"notes_with_values_in_HSE06_unless_they_name_another_method": ["In Au_Zr(-4), Au has left its site.", "Au_Zr(-4) is never the lowest charge (a negative U), by at least 0.66 eV: -3 and -5 are equal at 4.70 eV from the valence band's edge.", "In Au_Zr(-5), Au has left its site.", "In HSE06, DD-r²SCAN, HISS and r²SCAN the charge correction of Au_Zr(-5) is large or fits poorly, so the level is less sure."]}, "run_times": ["HSE06 relaxation and search for lower electronic states in our DFT code, 3 runs (144 atoms): 24 to 30 s each on one H100.", "HSE06 in our DFT code: both charges' relaxations, the points of both curves, and the searches for lower electronic states (144 atoms): 176 s on one H100.", "HSE06 relaxation of the perfect supercell, and band edges in the primitive cell, in our DFT code (144 atoms): 16 s on one H200.", "HSE06 electron–phonon couplings with the band edges in our DFT code (144 atoms): 126 s on one H100.", "DD-r²SCAN in our DFT code: both charges' relaxations, the points of both curves, and the searches for lower electronic states (144 atoms): 227 s on one H100.", "DD-r²SCAN relaxation of the perfect supercell, and band edges in the primitive cell, in our DFT code (144 atoms): 24 s on one H200.", "HISS in our DFT code: both charges' relaxations, the points of both curves, and the searches for lower electronic states (144 atoms): 227 s on one H100.", "HISS relaxation of the perfect supercell, and band edges in the primitive cell, in our DFT code (144 atoms): 33 s on one H200.", "r²SCAN in our DFT code: both charges' relaxations, the points of both curves, and the searches for lower electronic states (144 atoms): 838 s on 32 vCPUs (AMD EPYC 9755).", "r²SCAN relaxation of the perfect supercell, and band edges in the primitive cell, in our DFT code (144 atoms): 12 s on 32 vCPUs (AMD EPYC)."]}